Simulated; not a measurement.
{"formula": "PbAl2Te4", "space_group": "P4/nbm", "property": "orbital make-up of the electronic states", "method": {"name": "r²SCAN+rVV10, with Löwdin's projections of the states", "program": "our DFT code", "known_error": "In our tests on 61 crystals, our DFT code and VASP agreed within 0.05 eV on a centre and 1 point on a share nine times in ten, but another choice of orbitals often changes a share by 10 to 60% of itself, and typically moves a centre by 0.1 eV, or by 0.3 for an early metal's d and 0.7 for a metal's p."}, "notes": ["Our DFT code projects the states on free atoms' orbitals, made orthogonal by Löwdin's method, and our own script averages over energy, so counts and shares are approximate.", "A shell's centre is the mean energy of the middle 80% of its filled states, over all its element's atoms, and its marks are the means around their 10% and 90% points. Its count includes its share of the bonds, so a formally empty shell has one too.", "Energies are from the valence-band top, and states are counted down to −17 eV. A shell may have gaps between its marks, so its centre is a mean and needn't be a level. Weight in a distant band can pull a mark far out, and the centre too.", "The shares of the highest filled and the lowest empty state are means over any states that are degenerate with them. Those within 0.3 eV can differ, since a flatter band nearby can outweigh that state.", "The rest of the states lies in shells that aren't named, such as most elements' outer s, or in no orbital, as between the atoms.", "These states are calculated without spin–orbit coupling, which would split Pb 6p and Te 5p.", "The remaining notes are on the crystal's structure and ground state.", "Without spin–orbit coupling, the gap in r²SCAN+rVV10 of a compound of Pb, Bi or Po can be far wider than the real one, as it is in PbTe and Bi₂Te₃.", "With spin–orbit coupling a gap in r²SCAN+rVV10 is usually too narrow, so it needn't be nearer the real one than the gap without."], "structure": {"origin_choice": 2, "cell": {"a": 8.17, "c": 6.709}, "sites": [["Pb", "2a", 0.25, 0.25, 0], ["Al", "2c", 0.75, 0.25, 0], ["Al", "2d", 0.75, 0.25, 0.5], ["Te", "8m", 0.074, 0.926, 0.248]], "relaxed_in": "r²SCAN+rVV10", "starting_structure": "a calculated one, made by putting other elements into a structure from the Materials Project or the Crystallography Open Database and relaxing it with the learned potential PET-OMat"}, "values": {"filled_shells": {"Pb 6s": {"electrons_per_atom": 2.0, "centre_eV": -7.65, "lower_mark_eV": -9.0, "upper_mark_eV": -3.2}, "Pb 6p": {"electrons_per_atom": 1.6, "centre_eV": null, "lower_mark_eV": null, "upper_mark_eV": -1.1}, "Al 3p": {"electrons_per_atom": 1.8, "centre_eV": null, "lower_mark_eV": null, "upper_mark_eV": -1.2}, "Te 5s": {"electrons_per_atom": 1.7, "centre_eV": -10.52, "lower_mark_eV": -11.6, "upper_mark_eV": -5.9}, "Te 5p": {"electrons_per_atom": 4.4, "centre_eV": -2.04, "lower_mark_eV": -4.7, "upper_mark_eV": -0.6}}, "shares_within_0.3_eV_of_the_valence_band_top_percent": {"Te 5p": 94, "Al 3p": 2, "Pb 6p": 1, "Te 5s": 1, "the rest": 2}, "shares_within_0.3_eV_of_the_conduction_band_bottom_percent": {"Pb 6p": 42, "Te 5p": 13, "Te 5s": 9, "Al 3p": 3, "the rest": 32}, "shares_of_the_highest_filled_state_percent": {"Te 5p": 99, "the rest": 1}, "shares_of_the_lowest_empty_state_percent": {"Pb 6p": 45, "Te 5s": 10, "Te 5p": 8, "Al 3p": 2, "the rest": 35}}, "ground_state": {"method": "r²SCAN+rVV10", "program": "our DFT code", "energy_above_hull_meV_per_atom": 15, "magnetic_order": "none"}, "notes_on_the_results": {"notes": ["Part of Pb 6p lies far down, among the s bands, which pull its lower mark down to −8.8 eV, and can pull its centre too, which comes out at −2.87 eV, so neither is given as a value.", "Part of Al 3p lies far down, among the s bands, which pull its lower mark down to −11.0 eV, and can pull its centre too, which comes out at −4.89 eV, so neither is given as a value."]}, "run_times": {"this_property": ["Our DFT code, r²SCAN+rVV10 single point with density of states (14 atoms, 36 k-points, 441-point k-mesh for the density of states): 27 s on 16 vCPUs (Intel Xeon)."]}}